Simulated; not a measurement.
{"formula": "ZrFeRuSn", "space_group": "F-43m", "property": "lattice thermal conductivity", "of": {"temperature_K": 300}, "method": {"name": "the phonons' Boltzmann equation with three-phonon, four-phonon and isotope scattering but none by electrons or spins, and wave-like tunnelling between branches, on forces from r²SCAN", "program": "The DFT code, phono3py 4.13 and FourPhonon 1.3, with our own scripts for the force constants", "known_error": "Our test against measurement left out runs that failed such a check."}, "notes": ["Fe and Ru are ordered here on sites with like surroundings, over which a real sample may mix them at random. The conductivity is the ordered model's. Scattering by disorder is left out, so the disordered alloy's may be several times lower, above all where it mixes unlike masses.", "The supercells' electrons are smeared by 0.2 eV, which weakens any anomaly that comes from the Fermi surface.", "Wavevectors q are in the reciprocal axes of the conventional cell.", "The values leave out spin–orbit coupling.", "The remaining notes are on the crystal's structure and ground state.", "r²SCAN puts the magnetic metals Cr, Fe and Co too low in energy beside many of their compounds, so one that has been made can seem unstable, most of all where that element is among its competing phases.", "r²SCAN can give a metal moments that are too large, or that the real one lacks, and can choose the wrong order."], "caution": "Some of these results are doubtful; see the notes after them.", "structure": {"cell": {"a": 6.415}, "sites": [["Zr", "4a", 0, 0, 0], ["Fe", "4c", 0.25, 0.25, 0.25], ["Ru", "4d", 0.75, 0.75, 0.75], ["Sn", "4b", 0.5, 0.5, 0.5]], "relaxed_in": "r²SCAN", "starting_structure": "a calculated one from the Open Quantum Materials Database"}, "values": {"conductivity_W_per_m_K": null}, "ground_state": {"method": "r²SCAN", "program": "dft", "energy_above_hull_meV_per_atom": 159, "magnetic_order": "antiferromagnetic"}, "notes_on_the_results": {"notes": ["The conductivity isn't settled, since the fitted force constants miss the cubic forces by 35.2%, where the limit is 25%. That is a failure of the fit, which in a magnet or a metal can come of the electrons changing their state as the atoms move.", "The solution itself came to 8.91 W/(m K), as a mean over directions. That and the figures below may be far off, and count as no values. The force constants were fitted to the forces in 62 randomly displaced supercells, without the long-range forces of Born charges, which need a gap.", "The forces are those of the antiferromagnetic state that was calculated, at 0 K. Its spins then have less symmetry than the crystal, so the fit averages the force constants over their domains, and misses the harmonic forces by 7.9%. Heat that the spins carry is left out, and so is their scattering of phonons. That scattering would lower the lattice's part, above all where the spins are disordered. In r²SCAN the crystal has no gap, or one of under 0.1 eV. Heat that electrons carry, which is most of a good metal's, is left out, and so is their scattering of phonons. In our test, InAs, InSb and black phosphorus, whose calculated gaps are under 0.1 eV, came within 13% of their measured conductivities. Cu, TiC and θ-TaN came within 15% of the lattice's part in published calculations that have that scattering, but W was 4 times as high. Al was about 2 to 3.5 times as high as published even without it. TiN, HfN, TaC and NbC, which were checked for their high values, were 4 to 9 times as high as published lattice parts.", "The heat capacity is 2.38 MJ/(m³ K). In displacements as large as classical thermal motion's, the cubic forces are 16% of the harmonic ones. The strongest bonds set that figure, which says little of a loosely held atom. Over all the modes, most of which carry little heat, the phonons' widths are on average 0.7% of their frequencies. Four-phonon collisions make 9% of the scattering of those that carry the heat.", "Half of the heat is carried by phonons below 93 cm⁻¹, and nine tenths below 166, in a spectrum that reaches 230. Half is carried by free paths of over 16 nm, in modes that hold 5.9% of the heat capacity. Half is carried by phonons that are faster than 2.3 km/s, and half by those that live longer than 7.1 ps. These medians follow whichever modes still carry the heat, so more scattering can raise them.", "By frequency, 15% of the heat is carried below 40 cm⁻¹, and from there, in steps of 20 cm⁻¹, the shares are 12, 12, 16, 7, 9, 14 and 10%, with 4% above 180. By branch, counted from the lowest at each wavevector, the first 6 carry 22, 19, 23, 8, 8 and 8%, and the other 6 together 11%.", "These are the 8 modes with the largest shares of the heat on this mesh of 3,375 wavevectors, each with its number of equivalent wavevectors, its frequency, speed and lifetime, and their joint share: branch 3 at q = (1/15, 1/15, 1/15), ×8, 32 cm⁻¹, 5.3 km/s, 36 ps, 3.2%; branch 3 at q = (1/5, 1/15, 1/15), ×24, 57 cm⁻¹, 4.9 km/s, 15 ps, 2.5%; branch 3 at q = (2/15, 0, 0), ×6, 31 cm⁻¹, 4.5 km/s, 35 ps, 1.5%; branch 3 at q = (2/15, 2/15, 0), ×12, 50 cm⁻¹, 5.0 km/s, 16 ps, 1.4%; branch 3 at q = (1/5, 1/5, 1/15), ×24, 77 cm⁻¹, 4.7 km/s, 11 ps, 1.4%; branch 3 at q = (1/3, 1/5, 1/15), ×48, 99 cm⁻¹, 4.2 km/s, 6.8 ps, 1.4%; branch 3 at q = (4/15, 2/15, 0), ×24, 75 cm⁻¹, 4.7 km/s, 10 ps, 1.3%; branch 2 at q = (2/15, 0, 0), ×6, 22 cm⁻¹, 3.1 km/s, 61 ps, 1.2%. The modes nearest Γ also stand for the longer waves that the mesh misses, so their shares, and those of the lowest frequencies, depend on the mesh.", "It would be 11% higher without four-phonon scattering, 6% higher with one isotope of each element, and 2% lower by relaxation times, which treat every collision as resisting the flow. Tunnelling between modes gives 2% of it, or 0.18 W/(m K), which is left out of the shares of the heat above. Our own correction for the longest sound waves, which phono3py's mesh samples poorly, gives 5% of the conductivity. In grains of 100 nm, whose walls scatter every phonon, it is 6.99 W/(m K), or 78% as much. Of the heat in those grains, tunnelling aside, half is carried below 101 cm⁻¹ and nine tenths below 170, and the lowest three branches carry 59%.", "By the fitted force constants, the lowest optical mode at Γ is 171 cm⁻¹, with 52% of its kinetic energy on Ru and 45% on Fe; and the lowest mode of the waves that double the cell, at L, is 96 cm⁻¹, moving the atoms mostly across the wavevector, with 54% of its kinetic energy on Ru, 30% on Sn and 16% on Zr. A mode can be low because its atoms are heavy, so these shares needn't show which atom is held most loosely.", "Its harmonic spectrum, by frozen waves, isn't settled, since shifts of the atoms by about 0.003 Å changed the energy or the moments by more than harmonic forces allow. So its stability isn't known, and the same may have spoilt the numbers here.", "The remaining notes are on the crystal's structure and ground state.", "In its magnetic order, a distortion strains the crystal by up to 1.2%, which is averaged out in the structure that is given."]}, "run_times": {"this_property": ["Drawing of randomly displaced supercells: 1 s on 4 vCPUs (Intel Xeon).", "r²SCAN single point, 66 runs (spin-polarised): from 39 s (24 atoms, 48 k-points) to 7.1 min (40 atoms, 80 k-points) on 16 vCPUs, summing to 2.4 h.", "phono3py and FourPhonon, phonon Boltzmann transport with three-phonon scattering and randomly sampled four-phonon processes, after a fit of force constants to given forces (4 atoms, 3,375 three-phonon q-points): 78 s on 16 vCPUs (Intel Xeon).", "Together these used 38 vCPU-hours."]}}